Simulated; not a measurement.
{"title": "Diffusion of B through TiN, as an interstitial", "series": ["B in conducting nitrides, between the sites", "Light impurities in TiN, between the sites"], "method": "Plane-wave PAW DFT in VASP 6.6.1, in a neutral periodic cell of the ideal crystal, of fixed size, with no spin–orbit coupling. The supercells have no spin, though PBEsol tested the guest's main structures for a moment. The learned potentials PET-OMat-S 1.0 and PET-MAD-S 1.6 proposed structures and shaped the optimiser's steps, and give none of the values. r²SCAN relaxed them with quicker settings: a coarse 2×2×2 k-mesh, a smearing of 0.2 eV, a cutoff of 400 eV, and softer PAW datasets, some with fewer semicore shells. Those also gave the guest's force constants, by central differences with the host held still. Its final energies are single points at 500 eV, with the recommended or harder datasets, on a 5×5×5 mesh in the coarse mesh's density (Harris's energy), extrapolated from a smearing of 0.1 eV to none. For those each structure was given any symmetry that it had within 0.1 Å, and stretched to those datasets' lattice, which was relaxed at 800 eV. r²SCAN+rVV10, PBEsol and RPBE gave single points at those structures on the coarse mesh, stretched to each one's own lattice (for r²SCAN+rVV10 only to first order, by the pressure), and take r²SCAN's correction for the mesh and its force constants. Each relaxed its own gases and elements.", "search": "Between them the potentials found 17 forms and tried 97 paths. r²SCAN's runs on those that could matter numbered 16 for single points, 3 for relaxations and 1 for searches for saddles. Each new saddle that converged was followed down to its ends. Twenty random cases were searched again, harder and from another seed but with the same potentials. They gave no path that was over 0.02 eV (1%) lower. The guest may push out a host atom that stays near, but the crystal has no other defect. In a real film, grain boundaries are often much faster than the lattice.", "definitions": "A migration barrier is the highest saddle of the lowest path found on which the guest can travel without end in those directions, over its lowest form. Directions are on the conventional cell's three axes. The diffusivity is a lone interstitial's, from harmonic transition-state theory for each hop found, summed over the crystal's network of them. It counts only the guest's own vibrations, and leaves out the host's, tunnelling, recrossing, expansion, melting and changes of phase. The theory fails where a barrier is under a few kT, and an error of 0.1 eV is 0.75 decades at 400 °C. The activation energy and D₀ are those of the tangent to ln D against 1/kT. The permeability is the interstitials' steady flux times a film's thickness, with 1 bar of each named gas on one side and no guest on the other. It assumes a dilute solution, surfaces in equilibrium with the gases, and that no compound of the guest forms, so under a reactive gas it's only a coefficient, to be scaled down to the guest's real activity. A relaxation volume is the defect's swelling of the crystal at a fixed shape: the rise in the cell's pressure times its volume, over the bulk modulus for an even scaling of the perfect crystal. A free crystal's can differ much where the crystal is anisotropic or its atoms shift under pressure, and a small one even in sign. The strain energy is roughly what the even swelling would release, and hasn't been taken off.", "known_errors": "The main method was set against measurements of B, C, N or O in compounds: 1 of its activation energies was off by 8% (0.17 eV too high). That had too few cases for a verdict. Any other quantity here is unchecked. In tests, a still finer mesh moved barriers by up to 0.04 eV (3%) in eight cases, harder datasets at 600 eV by up to 0.01 eV (1%) in six, and a self-consistent density by as much in five. The fine mesh's own correction can be 0.2 eV (about 10%), so the path that the coarse one chose may not be quite the lowest. The cell's size wasn't tested. Relaxation volumes come from the coarse mesh, and were up to 12% off for five interstitials, and probably about 20% for copper's vacancy, though one doubtful test gave 50%. A hop that seemed to lie well under the highest had only one single point, which can miss its top.", "host": {"name": "TiN", "structure": "rock salt", "space_group": "Fm-3m (225)", "r²SCAN lattice constants, Å": [4.239, 4.239, 4.239], "r²SCAN bulk modulus, under a uniform stretch with no relaxation, GPa": 293, "supercell": "128 sites, about 12 Å or more from their images", "formation energy, eV per atom": {"r²SCAN": -1.93, "r²SCAN+rVV10": -2.02, "PBEsol": -1.93, "RPBE": -1.51}, "r²SCAN mean Bader charges, e": {"Ti": 1.81, "N": -1.81}}, "traps": "In r²SCAN, the N vacancy binds this guest by 5.83 eV. In r²SCAN, the Ti vacancy binds this guest by 3.93 eV. With vacancies in equilibrium, r²SCAN has at most about 10^-20 of the guests as interstitials at 400 °C. So a measured diffusivity would be that much lower, unless the guest moves faster with vacancies, which wasn't calculated. Such traps lower the effective diffusivity, but not the steady permeation by interstitials.", "values": {"migration barrier in all three dimensions, eV": {"static": {"r²SCAN": 1.03, "r²SCAN+rVV10": 1.05, "PBEsol": 1.29, "RPBE": 1.06}, "with zero-point energies": {"r²SCAN": 1.01, "r²SCAN+rVV10": 1.03, "PBEsol": 1.3, "RPBE": 1.05}}, "agreement": "r²SCAN, r²SCAN+rVV10, PBEsol and RPBE put the lowest static barrier from 1.03 to 1.29 eV, a spread of 25% of r²SCAN's value.", "diffusivity": {"log₁₀ D, with D in m²/s": {"100 °C": {"r²SCAN": -20.7, "r²SCAN+rVV10": -21.0, "PBEsol": -24.2, "RPBE": -21.2}, "400 °C": {"r²SCAN": -14.6, "r²SCAN+rVV10": -14.7, "PBEsol": -16.4, "RPBE": -14.9}, "800 °C": {"r²SCAN": -11.7, "r²SCAN+rVV10": -11.8, "PBEsol": -12.9, "RPBE": -11.9}}, "activation energy at 400 °C, eV": {"r²SCAN": 1.02, "r²SCAN+rVV10": 1.05, "PBEsol": 1.28, "RPBE": 1.06}, "log₁₀ D₀ at 400 °C, with D₀ in m²/s": {"r²SCAN": -6.9, "r²SCAN+rVV10": -6.9, "PBEsol": -6.8, "RPBE": -6.9}}, "log₁₀ of the permeability, in atoms m⁻¹ s⁻¹": {"under B₂H₆ and H₂": {"100 °C": {"r²SCAN": -57.7, "r²SCAN+rVV10": -57.6, "PBEsol": -51.9, "RPBE": -49.7}, "400 °C": {"r²SCAN": -19.7, "r²SCAN+rVV10": -19.6, "PBEsol": -16.4, "RPBE": -15.2}, "800 °C": {"r²SCAN": -1.9, "r²SCAN+rVV10": -1.9, "PBEsol": 0.1, "RPBE": 0.9}}}}, "the lowest form, in r²SCAN": {"form": "The guest lies 1.46 Å from the nearest site, which is one of Ti.", "guest's nearest atoms' distances, Å": {"N": [1.52, 1.52, 1.52], "Ti": [1.96]}, "guest's Bader charge, e": 1.73, "guest's Bader volume, Å³": 2.4, "quanta of the guest's vibrations, meV": [98, 98, 98], "relaxation volume, Å³": 9.6, "strain energy of the fixed cell, eV": 0.07, "atoms around the guest (x y z from it, Å)": "N -0.75 -0.75 -1.09; N -0.75 1.09 0.75; N 1.09 -0.75 0.75; Ti -1.13 -1.13 1.13; Ti -0.89 1.43 -1.43; Ti 1.43 -0.89 -1.43; Ti 1.43 1.43 0.89; N 1.31 1.31 -1.31; N -3.07 -0.87 0.87; N -0.87 -3.07 0.87; N -0.87 -0.87 3.07; Ti -2.98 -0.84 -1.28; Ti -2.98 1.28 0.84; Ti -0.84 -2.98 -1.28; Ti -0.84 1.28 2.98; Ti 1.28 -2.98 0.84; Ti 1.28 -0.84 2.98; N 1.28 1.28 2.96; N 1.28 -2.96 -1.28; N -2.96 1.28 -1.28"}, "the highest saddle for travel in all three dimensions, in r²SCAN": {"on a hop in which": "the guest moves 1.68 Å", "form": "The guest lies 1.5 Å from the nearest site, which is one of N.", "guest's nearest atoms' distances, Å": {"N": [1.4, 1.4]}, "guest's Bader charge, e": 1.5, "guest's Bader volume, Å³": 3.1, "quanta of the guest's vibrations across the path, meV": [102, 152], "relaxation volume, Å³": 11.3, "strain energy of the fixed cell, eV": 0.1, "atoms around the guest (x y z from it, Å)": "N 0.99 0.00 0.99; N -0.99 0.00 -0.99; Ti 1.38 0.00 -1.38; Ti -1.38 0.00 1.38; N -1.09 2.11 1.09; N 1.09 -2.11 -1.09; N -1.09 -2.11 1.09; N 1.09 2.11 -1.09; Ti -1.06 2.20 -1.06; Ti 1.06 2.20 1.06; Ti 1.06 -2.20 1.06; Ti -1.06 -2.20 -1.06; Ti 3.21 0.00 1.07; Ti -1.07 0.00 -3.21; Ti 1.07 0.00 3.21; Ti -3.21 0.00 -1.07; N -1.08 0.00 3.31; N -3.31 0.00 1.08; N 3.31 0.00 -1.08; N 1.08 0.00 -3.31"}, "path": {"about": "These hops can be repeated without end, with any steps between forms that differ by under 0.35 Å, which are taken to have no barrier and aren't listed. Energies here are r²SCAN's with the quicker settings, which can be 0.1 eV or more off, over form A, which is the lowest. A form with no energy wasn't fully relaxed in DFT, and its shape may be a learned potential's.", "forms": {"A": {"energy, eV": 0.0, "form": "The guest lies 1.46 Å from the nearest site, which is one of Ti.", "guest's nearest atoms' distances, Å": {"N": [1.52, 1.52, 1.52], "Ti": [1.96]}}}, "hops": [{"from": "A", "to": "A", "top, eV": null, "note": "No saddle was shown to join these forms. The path is a learned potential's or a straight one, which DFT checked only by single points."}, {"from": "A", "to": "A", "in which": "the guest moves 1.68 Å", "top, eV": 1.08}]}, "run_times": ["a perfect crystal, relaxed in r²SCAN in VASP, 4 runs (2 to 12 atoms): 111 to 417 s each on 32 vCPUs (AMD EPYC, Intel Xeon).", "a perfect crystal, relaxed in PBEsol in VASP, 3 runs (2 to 12 atoms): 52 to 209 s each on 32 vCPUs (AMD EPYC, Intel Xeon).", "a perfect crystal, relaxed in RPBE in VASP, 3 runs (2 to 12 atoms): 71 to 324 s each on 32 vCPUs (AMD EPYC).", "a perfect crystal, relaxed in r²SCAN+rVV10 in VASP, 3 runs (2 to 12 atoms): 106 to 400 s each on 32 vCPUs (AMD EPYC, Intel Xeon).", "a reference gas, relaxed in r²SCAN in VASP, with its vibrations, 3 runs (2 to 8 atoms): 197 to 926 s each on 16 vCPUs (AMD EPYC).", "a reference gas, relaxed in PBEsol in VASP, with its vibrations, 3 runs (2 to 8 atoms): 131 to 347 s each on 16 vCPUs (AMD EPYC).", "a reference gas, relaxed in RPBE in VASP, with its vibrations, 3 runs (2 to 8 atoms): 90 to 338 s each on 16 vCPUs (AMD EPYC).", "a reference gas, relaxed in r²SCAN+rVV10 in VASP, with its vibrations, 3 runs (2 to 8 atoms): 550 to 2,376 s each on 16 vCPUs (AMD EPYC).", "single points in r²SCAN and r²SCAN+rVV10 in VASP, with Bader charges by critic2, and r²SCAN's levels on the fine mesh, 4 runs (128 to 129 atoms): 2,920 to 5,779 s each on 32 vCPUs (AMD EPYC, Intel Xeon).", "a PBEsol single point in VASP, on the coarse mesh, 4 runs (128 to 129 atoms): 1,093 to 1,760 s each on 16 vCPUs (AMD EPYC, Intel Xeon).", "a RPBE single point in VASP, on the coarse mesh, 4 runs (128 to 129 atoms): 1,176 to 1,857 s each on 16 vCPUs (AMD EPYC, Intel Xeon).", "a search for forms and paths with the learned potential PET-OMat-S 1.0, which only proposes structures (129 atoms): 1,142 s on 8 vCPUs (AMD EPYC).", "a search for forms and paths with the learned potential PET-MAD-S 1.6, which only proposes structures (129 atoms): 1,966 s on 8 vCPUs (AMD EPYC).", "the choice of the next runs, with any further paths from the learned potential PET-OMat-S 1.0, 3 runs: 3 s each on 4 vCPUs (AMD EPYC).", "a r²SCAN single point in VASP, to screen a proposed structure, 16 runs (129 atoms): 774 to 1,470 s each on 16 vCPUs (AMD EPYC, Intel Xeon).", "a r²SCAN relaxation in VASP, with the guest's force constants, 3 runs (129 atoms): 2,231 to 4,728 s each on 32 vCPUs (AMD EPYC, Intel Xeon).", "a r²SCAN search for a saddle in VASP, with the guest's force constants and a descent to its ends (129 atoms): 7,929 s on 32 vCPUs (Intel Xeon).", "PBEsol single points in VASP, with and without spin, 2 runs (129 atoms): 2,504 to 2,546 s each on 16 vCPUs (AMD EPYC)."]}